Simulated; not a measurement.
{"formula": "RbNaHfBr6", "space_group": "P-31c", "property": "effective masses", "method": {"name": "r²SCAN+rVV10 without spin–orbit coupling or phonons, as the bare bands' conductivity masses, averaged over each edge's carriers at 300 K", "program": "The DFT code and BoltzTraP2 26.3.1"}, "notes": ["A carrier's mass is the harmonic mean over directions.", "The distance to the next band is the least at one k-point, among the states within 0.1 eV of the edge.", "A density-of-states mass gives the effective density of states at 300 K, and can lie under the conductivity mass where a band isn't parabolic.", "Coordinates of k are in the reciprocal axes of the conventional cell.", "The remaining notes are on the crystal's structure and ground state.", "The gap of a halide in r²SCAN+rVV10 is typically 25 to 35% too narrow, by our tests.", "With spin–orbit coupling a gap in r²SCAN+rVV10 is usually too narrow, so it needn't be nearer the real one than the gap without."], "caution": "Some of these results are doubtful; see the notes after them.", "structure": {"cell": {"a": 7.293, "c": 13.952}, "sites": [["Rb", "2b", 0, 0, 0], ["Na", "2c", "1/3", "2/3", 0.25], ["Hf", "2d", "2/3", "1/3", 0.25], ["Br", "12i", 0.0314, 0.3885, 0.6403]], "relaxed_in": "r²SCAN+rVV10", "starting_structure": "a calculated one from the Alexandria database"}, "values": {"electron_mass_mₑ": 7.8, "electron_masses_by_direction_mₑ": {"in the ab plane": 7.3, "along c": 9.1}, "electron_density_of_states_mass_mₑ": 6.6, "effective_density_of_conduction_states_at_300_K_per_cm3": 4.2e+20, "conduction_bottom_at": "Γ", "distance_to_the_next_conduction_band_eV": 0.0, "hole_mass_mₑ": 15, "hole_masses_by_direction_mₑ": {"in the ab plane": 19, "along c": 11}, "hole_density_of_states_mass_mₑ": 22, "effective_density_of_valence_states_at_300_K_per_cm3": 2.6e+21, "valence_top_at": "near k = (0.2, 0.2, 0)", "distance_to_the_next_valence_band_eV": 0.0}, "ground_state": {"method": "r²SCAN+rVV10", "program": "dft", "energy_above_hull_meV_per_atom": 45, "magnetic_order": "none"}, "notes_on_the_results": {"notes": ["With spin–orbit coupling the valence top is at Γ, so the holes' masses may differ from these."], "on_the_method": {"known_error": "We have no test on bands as narrow as its electrons' and holes', whose masses depend strongly on the functional, and whose real carriers often hop as small polarons."}}, "run_times": {"this_property": ["r²SCAN+rVV10 single point with band energies, 5 runs (18 atoms, 32 k-points): from 13 s (bands at 17 k-points) to 1.9 min (bands at 320 k-points) on 16 vCPUs (Intel Xeon), summing to 4.2 min.", "r²SCAN+rVV10 single point with band energies (18 atoms, 32 k-points, bands at 1 k-point): 15 s on 4 vCPUs (Intel Xeon).", "BoltzTraP2, band interpolation and Boltzmann transport (18 atoms, 19 bands, 212 irreducible k-points): 6 s on 4 vCPUs (AMD EPYC).", "Together these used 69 vCPU-minutes."]}}